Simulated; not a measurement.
{"formula": "CdS", "space_group": "R3m", "property": "surface energy and band edges", "of": {"face": "(1 0 -1 1)", "terminations": ["S, with Cd at 0.30 Å, S at 0.79 Å, Cd at 1.09 Å and S at 1.58 Å beneath it as cut", "Cd, with S at 0.30 Å, Cd at 0.79 Å, S at 1.09 Å and Cd at 1.58 Å beneath it as cut"]}, "method": {"name": "r²SCAN+rVV10 on a slab", "program": "dft"}, "notes": ["The cut breaks 7.1 Cd–S (2.53 Å) bonds per nm², for the two new faces together.", "The slab's two sides differ, so its energy and stress are their means, and any pair of numbers is in the order of the terminations.", "The slab is bare and stoichiometric. A learned potential (PET-OMat) chose its cut.", "The remaining notes are on the crystal's structure and ground state.", "The gap in r²SCAN+rVV10 is typically 20 to 30% too narrow, by our tests."], "caution": "Some of these results are doubtful; see the notes after them.", "structure": {"cell": {"a": 4.141, "c": 30.343}, "sites": [["Cd", "3a", 0, 0, 0], ["Cd", "3a", 0, 0, 0.2221], ["Cd", "3a", 0, 0, 0.4444], ["S", "3a", 0, 0, 0.0836], ["S", "3a", 0, 0, 0.3057], ["S", "3a", 0, 0, 0.528]], "relaxed_in": "r²SCAN+rVV10", "starting_structure": "a calculated one from the Alexandria database", "slab": {"atoms": 36, "thickness_A": 21.4, "surface_cell": {"a": 4.14, "b": 10.39, "gamma": 101.5}}}, "values": {"mean_surface_energy_J_per_m2": null, "ionisation_energy_eV": null, "electron_affinity_eV": null}, "ground_state": {"method": "r²SCAN+rVV10", "program": "dft", "energy_above_hull_meV_per_atom": 0, "magnetic_order": "none"}, "notes_on_the_results": {"notes": ["As cut, the slab has an electric field inside, from a polar cut or from charge that passes between its sides, and it wasn't relaxed. Another termination of this face needn't have one. Such a field tilts a slab's levels, and makes its energy depend on its thickness. So its figures are unreliable, and none is given as a value."], "on_the_method": {"known_error": "None applies, since it gives no value."}}, "run_times": {"this_property": ["The learned potential PET-OMat, first guess at the structure, which DFT may not use (6 atoms): 7 s on 4 vCPUs (AMD EPYC).", "The learned potential PET-OMat, screening and relaxations of candidate slabs, 4 runs (at most 128 atoms): from 48 s (1 face) to 3.4 min (14 faces) on 16 vCPUs, summing to 6.2 min.", "r²SCAN+rVV10 relaxation in a fixed cell, 10 runs (cell with vacuum): from 21 s (48 atoms, 6 k-points, 4 steps) to 3.1 min (72 atoms, 9 k-points, 6 steps) on 16 vCPUs, summing to 9.6 min.", "r²SCAN+rVV10 single point, 24 runs: from 11 s (30 atoms, 10 k-points, cell with vacuum) to 3.5 min (42 atoms, 70 k-points, cell with vacuum) on 16 vCPUs, summing to 24 min.", "r²SCAN+rVV10 single point, 7 runs: from 4 s (6 atoms, 70 k-points) to 24 s (12 atoms, 42 k-points) on 4 vCPUs, summing to 88 s.", "r²SCAN+rVV10 single point with band energies, 5 runs (cell with vacuum): from 72 s (42 atoms, 10 k-points, bands at 21 k-points) to 3.0 min (48 atoms, 6 k-points, bands at 17 k-points) on 16 vCPUs, summing to 11 min.", "r²SCAN+rVV10 single point with band energies, 2 runs (6 atoms, bands at 1 k-point): 3 s (100 k-points) and 3 s (50 k-points) on 4 vCPUs (AMD EPYC).", "HSE06 single point, 6 runs: from 6 s (6 atoms, 100 k-points) to 4.0 min (48 atoms, 4 k-points, cell with vacuum) on 16 vCPUs, summing to 10 min.", "Together these used 16 vCPU-hours.", "These runs were for 6 cuts of its faces together."]}}